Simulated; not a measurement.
{"property": "binding energies and charge levels of a defect pair", "host": "silicon", "formula": "Si", "space_group": "Fd-3m", "defect": "Ge on a site of Si next to an interstitial Li", "symbol": "Ge_Si–Li_i", "method": "The defects' values and the gaps are calculated by DFT, and not measured. The main ones are the hybrid HSE06's, with r²SCAN's beside them where those were obtained. The program is the DFT code, a plane-wave PAW code, at 420 eV, with one mean-value k-point in each supercell. In every functional the cell is held at r²SCAN's lattice, and the host's sites and the distances between them are r²SCAN's. At each charge r²SCAN relaxed many starts in the small cell (sites, bonds made or broken, spins and random moves), and the best of those in the main cell. HSE06 then relaxed the best few at the charges that might be stable, with further starts where a carrier might settle on one atom. In the main cell the lowest states' energies add r²SCAN's change from that k-point to a 2×2×2 mesh. Charged cells have Kumagai and Oba's correction (Phys. Rev. B 89, 195205), by our own code, with the static permittivity. Band edges are the perfect crystal's in the same functional, a hybrid's from a coarse mesh plus r²SCAN's change to a fine one, and they aren't shifted to the measured gap. As a check of the size, r²SCAN's lowest structures were relaxed again in the large cell. There is no spin–orbit coupling, dispersion term or vibrational energy. Each run's spin is collinear and fixed. Open shells with no net spin were tried only on dangling bonds in a covalent crystal, or where some moments had turned over by themselves. Holes on separate anions were mostly tried only with parallel spins, so their net spin is undecided.", "known_error": "Against 60 measured levels of pairs, most of them in Si and none a deep one in an oxide, this method's HSE06 missed by 0.09 eV on average and by at most 0.42, so close levels or spins may be in the wrong order, and 14 of the 60 came out metastable or at or beyond a band's edge. Against 18 measured binding energies HSE06 missed by 0.21 eV on average and by at most 0.74, nearly always binding too strongly. Other functionals' values weren't checked against measurements. Levels in wide-gap oxides and nitrides are probably less sure, since they move with the share of exact exchange. The large cell moved about 95% of r²SCAN's levels and bindings by 0.09 eV or less, though it tends to move a layered host's further. Searching 61 defects again, with three times the random moves, found a lower state in HSE06 for 5 of them, by 0.2 to 0.5 eV, and at 7 of 183 stable charges.", "definitions": "The two parts are nearest neighbours of their kinds of site, and an interstitial lies beside its partner or on an atom beside it. A binding energy is the separate parts' energy less the pair's, so it's positive where they attract. At a fixed charge the parts share it in the cheapest way that their counted states allow, which may leave a hole (h⁺) or an electron (e⁻) to the crystal. At a given Fermi level each has its own stable charge, and electrons come and go at that level. A neutral defect is the lowest of its neutral state and its charged ones with their carriers given to the crystal, at the band's edge or self-trapped. Each charge has the lowest sites, shape and spin that were found for it, so a level may join states on unlike sites. Levels are thermodynamic. Stable charges, structures and unlabelled values are HSE06's. A level at or just beyond an edge is of a localised state, and may lie inside the real gap, above all where HSE06's is too narrow. Another functional's values are for the same charges, from its own valence band, and may lie outside its own gap. They're left out where no such state was obtained in it, or its lowest isn't counted. A state isn't counted if a carrier has over 30% of its weight spread on the far half of the atoms, so shallow, hydrogen-like levels are missing, and such a donor or acceptor shows as charged across the gap. Nor is one in which the host breaks down at an extreme charge, by joining its anions with more holes than the parts bring or by further atoms leaving their sites, though most that have a milder charge's shape do count, as do most pairs with v_O at +2. Such states weren't searched in full. A state's energy is its cell's less the perfect cell's, with its electrons exchanged at the valence band's top and no reservoir for its atoms. Its nearest atoms are in Å from its middle. An atom's moment is the spin in its share of the cell, which can be a neighbour's dangling bond's. A small v is a vacancy.", "notes_with_values_in_HSE06_unless_they_name_another_method": [], "band_gap_eV": {"HSE06": 1.14, "r2SCAN": 0.77}, "binding_energies": {"at_fixed_charge": [{"reaction": "Ge_Si(0) + Li_i(+1) → Ge_Si–Li_i(+1)", "binding_eV": {"HSE06": 0.02, "r2SCAN": 0.02, "r2SCAN_in_the_large_cell": 0.02}}], "by_fermi_level_in_HSE06": [{"fermi_level": "the valence band's top", "reaction": "Ge_Si(0) + Li_i(+1) → Ge_Si–Li_i(+1)", "binding_eV": {"HSE06": 0.02}}, {"fermi_level": "mid-gap", "reaction": "Ge_Si(0) + Li_i(+1) → Ge_Si–Li_i(+1)", "binding_eV": {"HSE06": 0.02}}, {"fermi_level": "the conduction band's bottom", "reaction": "Ge_Si(0) + Li_i(+1) → Ge_Si–Li_i(+1)", "binding_eV": {"HSE06": 0.02}}], "between_neutral_defects_in_HSE06": {"binding_eV": {"HSE06": 0.02}, "with_their_carriers_in_the_crystal": ["Ge_Si–Li_i(+1)", "Li_i(+1)"]}}, "stable_charges_in_HSE06": [1], "charge_transition_levels": [], "parts_alone": {"Ge_Si": {"stable_charges_in_HSE06": [0], "charge_transition_levels": []}, "Li_i": {"stable_charges_in_HSE06": [1], "charge_transition_levels": []}}, "states": [{"method": "HSE06, with r²SCAN's change to the finer mesh in its energy", "charge": 1, "stable_for_fermi_levels_eV": [0.0, 1.14], "net_spin_μB": 0, "structure": "One Li lies between the sites, with 1 Ge at 2.44 Å and 9 Si at 2.45 to 2.76 Å. One Ge lies on a 4-fold site of Si, with 4 Si at 2.38 to 2.44 Å and 1 Li at 2.44 Å. Those two atoms are 2.44 Å apart.", "energy_eV": {"HSE06": -3864.87}, "of_which_Kumagai_Oba_correction_eV": 0.137, "nearest_atoms": ["Li 0.71 -0.71 0.71", "Ge -0.71 0.71 -0.71", "Si -2.08 2.08 -2.08", "Si 0.73 2.06 0.73", "Si 0.73 -0.73 -2.06", "Si -2.05 -0.73 0.73", "Si 2.12 -2.12 -0.70", "Si 2.12 0.70 2.12", "Si -0.70 -2.12 2.12", "Si 0.71 -3.45 0.71", "Si 0.71 -0.71 3.45", "Si 3.45 -0.71 0.71"]}], "search": {"charges_tried": [-1, 0, 1, 2, 3], "r2SCAN_relaxations_in_the_small_cell": 176, "r2SCAN_relaxations_in_the_main_cell": 6, "HSE06_relaxations": 2}, "host_crystal": {"lattice": "relaxed in r²SCAN", "primitive_cell_Å": ["0.0000 2.7221 -2.7221", "-2.7221 -2.7221 0.0000", "0.0000 2.7221 2.7221"], "atoms_Å": ["Si -2.0415 0.6805 -2.0416", "Si -0.6805 2.0416 2.0416"], "static_permittivity_in_r2SCAN_xx_yy_zz": [11.7, 11.7, 11.7], "supercells": {"small": {"atoms": 64, "nearest_image_Å": 10.9}, "main": {"atoms": 216, "nearest_image_Å": 16.3, "matrix": [[-3, -6, -3], [-3, 0, 3], [-3, 0, -3]], "k_point": [0.23, -0.23, -0.25]}, "large": {"atoms": 512, "nearest_image_Å": 21.8}}}, "run_times": ["search of many r²SCAN relaxations, four at a time, in the small cell, 8 runs (64 to 65 atoms): 313 to 753 s each on 16 vCPUs (AMD EPYC, Intel Xeon).", "r²SCAN relaxation, in the main cell, 7 runs: 70 to 184 s each on 8 vCPUs (AMD EPYC).", "HSE06 band edges, in the primitive cell (2 atoms): 7 s on 32 vCPUs (AMD EPYC).", "r²SCAN band edges, in the primitive cell, 2 runs (2 atoms): 6 to 14 s each on 32 vCPUs (AMD EPYC).", "HSE06 relaxation, in the main cell, 3 runs: 7 to 8 s each on one H100.", "r²SCAN single point, in the main cell on 2×2×2 k-points, 5 runs: 87 to 125 s each on 16 vCPUs (AMD EPYC, Intel Xeon).", "r²SCAN single point, in the main cell, 2 runs: 65 to 66 s each on 8 vCPUs (AMD EPYC).", "r²SCAN relaxation, in the large cell: 113 s on 32 vCPUs (AMD EPYC).", "r²SCAN relaxation, in the large cell: 8 s on one H100."]}